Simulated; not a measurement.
{"formula": "BiSbAs", "space_group": "C2/m", "property": "plasma frequency and Fermi velocity", "method": {"name": "r²SCAN+rVV10", "program": "The DFT code and BoltzTraP2 26.3.1", "known_error": "In our tests on 28 metals, its plasma frequencies missed the measured ones by 13% in the median and were mostly too high, most of all in the magnets Fe and FeSn, at 1.7 and 2.6 times the measured."}, "notes": ["The sums over the Fermi surface are at 300 K, without spin–orbit coupling. The plasma frequency is Drude's, unscreened. All electrons are taken to have one mean free path λ, which isn't calculated. Correlations that make electrons heavier are left out."], "caution": "Some of these results are doubtful; see the notes after them.", "structure": {"cell": {"a": 18.969, "b": 4.214, "c": 4.475, "beta": 96.88}, "sites": [["Bi", "4i", 0.0813, 0, 0.0649], ["Sb", "4i", 0.2594, 0, 0.285], ["As", "4i", 0.402, 0, 0.3415]], "relaxed_in": "r²SCAN+rVV10", "starting_structure": "a calculated one from the Alexandria database"}, "values": {"plasma_frequency_eV": 2.13, "rms_fermi_velocity_1e5_m_per_s": 6.88, "resistivity_times_mean_free_path_1e-16_ohm_m2": 77.8, "lowest_plasma_frequency_eV": 2.01, "highest_plasma_frequency_eV": 2.31, "resistivity_times_mean_free_path_along_best_axis_1e-16_ohm_m2": 67.2, "resistivity_times_mean_free_path_along_worst_axis_1e-16_ohm_m2": 87.2}, "ground_state": {"method": "r²SCAN+rVV10", "program": "dft", "energy_above_hull_meV_per_atom": 37, "magnetic_order": "none"}, "notes_on_the_results": {"notes": ["The plasma frequency is 2.31 eV at 18° from c, 2.07 at 18° from the normal to the bc plane and 2.01 along b, with a root mean square of 2.13. On their own k-mesh, these sums have 0.11 states per eV and atom at the Fermi level.", "The resistivity times λ is 67.2 × 10⁻¹⁶ Ω m² at 11° from c, 82.0 at 11° from the normal to the bc plane and 87.2 along b, with a harmonic mean of 77.8.", "A check of the slopes at some points suggests that the interpolation makes the plasma frequency about 4% too low.", "The remaining notes are on the crystal's structure and ground state.", "Spin–orbit coupling takes the ground state's density of states at the Fermi level from 0.11 to 0.08 per eV per atom."]}, "run_times": {"this_property": ["r²SCAN+rVV10 single point with band energies, 18 runs (6 atoms, 320 k-points): from 8 s (bands at 348 k-points) to 68 s (bands at 2,392 k-points) on 16 vCPUs (Intel Xeon), summing to 7.7 min.", "BoltzTraP2, band interpolation and Boltzmann transport, 4 runs (6 atoms, 5 bands): from 3 s (121 irreducible k-points) to 27 s (2,538 irreducible k-points) on 4 vCPUs (Intel Xeon), summing to 41 s.", "BoltzTraP2, band interpolation and Boltzmann transport, 2 runs (6 atoms, 5 bands): 2.0 min (7,167 irreducible k-points) and 6.5 min (14,355 irreducible k-points) on 32 vCPUs (AMD EPYC).", "Together these used 6.7 vCPU-hours."]}}